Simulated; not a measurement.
{"formula": "RhPt4", "space_group": "R-3m", "property": "electric field gradients and quadrupole couplings", "method": {"name": "r²SCAN", "program": "dft", "known_error": "These runs use the DFT code's usual PAW data, as the ground state did."}, "notes": ["The gradients are for atoms at rest. Vzz is the tensor's principal value of largest size. A site's number counts its element's sites in the structure's order.", "Spin–orbit coupling is left out, which can move the gradients at and beside Pt. In our tests it moved some heavy elements' by next to nothing, and Bi's in Bi₂Se₃ by over half.", "The gradients are those of the magnetic state, whose order, uneven filling of the orbitals or slight distortion can give a site a gradient or an asymmetry that the structure's symmetry forbids. Where it makes a site's atoms differ, the largest is given.", "The remaining notes are on the crystal's structure and ground state.", "Another structure of this formula, one from Alexandria in space group I4/m, lies 10 meV per atom below the crystal.", "The magnetic orders were compared without spin–orbit coupling, which is strong on Rh, and can change which is lowest.", "r²SCAN can give a metal moments that are too large, or that the real one lacks, and can choose the wrong order."], "caution": "Some of these results are doubtful; see the notes after them.", "values": {"sites": {"Rh": {"Vzz_1e21_V_per_m2": 1.26, "asymmetry": 0.0}, "Pt1": {"Vzz_1e21_V_per_m2": -1.85, "asymmetry": 0.0, "Vzz_axis": "along c"}, "Pt2": {"Vzz_1e21_V_per_m2": 3.41, "asymmetry": 0.0, "Vzz_axis": "along c"}}}, "structure": {"cell": {"a": 2.766, "c": 34.095}, "sites": [["Rh", "3a", 0, 0, 0], ["Pt", "6c", 0, 0, 0.2006], ["Pt", "6c", 0, 0, 0.398]], "relaxed_in": "r²SCAN", "starting_structure": "a calculated one from the Alexandria database"}, "ground_state": {"method": "r²SCAN", "program": "dft", "energy_above_hull_meV_per_atom": 10, "magnetic_order": "antiferromagnetic", "kind_of_order_is_decided_in_this_method": false}, "notes_on_the_results": {"notes": ["By Löwdin's projections in the DFT code, Pt1's d orbitals hold 8.95 electrons, and dxy + dx²−y² − (dxz + dyz)/2 − dz² is −0.07, with z along the axis of Vzz; Pt2's d orbitals hold 8.91 electrons, and dxy + dx²−y² − (dxz + dyz)/2 − dz² is +0.03, with z along the axis of Vzz. These counts move charge from anions to cations, so they compare only between sites with like neighbours, and to about 0.03 electron. A positive imbalance makes Vzz more positive, but uneven p orbitals, which aren't counted, often outweigh it.", "The gradient at Pt1 and Pt2 is what is left of large parts that cancel.", "At Rh, a coarser mesh of k-points may change the gradient by up to a quarter, or by 0.04 × 10²¹ V/m² where it is small.", "We haven't compared a gradient at Pt1 and Pt2 with measurement, so the known error doesn't cover it.", "The remaining notes are on the crystal's structure and ground state.", "The magnetic order is undecided, since the lowest states are too close to rank with confidence."]}, "run_times": {"this_property": ["r²SCAN single point with electric field gradients (10 atoms, 2,700 k-points, spin-polarised): 48 s on 16 vCPUs (Intel Xeon).", "r²SCAN single point with electric field gradients on a coarser k-mesh as a check (10 atoms, 1,369 k-points, spin-polarised): 36 s on 16 vCPUs (Intel Xeon).", "r²SCAN single point (10 atoms, 784 k-points, spin-polarised): 32 s on 16 vCPUs (Intel Xeon).", "Together these used 31 vCPU-minutes."]}}